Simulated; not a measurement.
{"formula": "Ga2Se3", "space_group": "Cc", "property": "relaxed structure and ground state", "method": {"name": "PBE", "program": "dft", "in_general": "The crystal is relaxed with density functional theory in a plane-wave PAW code, using PBE, a GGA functional, with spin. DFT starts from a learned potential's guess (PET-MAD or PET-OMat) where that lies near the starting structure, and from the starting structure too where the guess goes far. A few collinear magnetic orders are tried wherever a moment survives, and the relaxation keeps the starting symmetry unless such an order lowers it. All this is at 0 K, for perfectly ordered crystals, without zero-point energy, spin–orbit coupling, a Hubbard U or long-range dispersion forces."}, "values": {"volume_Å3_per_atom": 26.25, "density_g_per_cm3": 4.76, "formation_energy_eV_per_atom": -0.588, "band_gap_eV": 1.05, "least_direct_gap_eV": 1.05, "magnetic_order": "none"}, "structure": {"cell": {"a": 6.813, "b": 12.006, "c": 6.771, "beta": 108.57}, "sites": [["Ga", "4a", 0, 0.0856, 0], ["Ga", "4a", 0.0333, 0.2504, 0.5043], ["Se", "4a", 0.1345, 0.4127, 0.3609], ["Se", "4a", 0.1457, 0.2573, 0.8911], ["Se", "4a", 0.1628, 0.0774, 0.3853]], "relaxed_in": "PBE", "starting_structure": "a measured one from the Crystallography Open Database", "before_relaxation": {"space_group": "Cc", "cell": {"a": 6.66, "b": 11.65, "c": 6.66, "beta": 108.12}, "sites": [["Ga", "4a", 0, 0.0798, 0], ["Ga", "4a", 0.0301, 0.2568, 0.5033], ["Se", "4a", 0.1312, 0.4207, 0.3632], ["Se", "4a", 0.1411, 0.2572, 0.8927], ["Se", "4a", 0.1678, 0.0818, 0.3884]]}}, "measured": ["Measured at an unlisted temperature: a = 6.660 Å, b = 11.650 Å, c = 6.660 Å and β = 108.12° (Acta Crystallographica C 39, 968, 1983; COD 2020137). The relaxed volume is 6.9% larger. In the measured cell, the relaxed fractional coordinates put every atom within 0.10 Å of its measured place."], "notes_on_the_results": {"notes": ["Relaxed Ga₂Se₃: space group Cc, 10 atoms in the primitive cell, 26.25 Å³ per atom, 4.76 g/cm³", "Neighbours: Ga1 has 4 Se (1 at 2.37, 2 at 2.49 and 1 at 2.50 Å) [GaSe₄ tetrahedron, angles 102 to 119°]. Ga2 has 4 Se (1 at 2.37, 2 at 2.49 and 1 at 2.51 Å) [GaSe₄ tetrahedron, angles 105 to 112°]. Se1 has 2 Ga at 2.37 Å (105° apart). Se2 has 3 Ga (1 at 2.49, 1 at 2.50 and 1 at 2.51 Å). Se3 has 3 Ga at 2.49 Å. The shortest Ga–Ga distance is 3.75 Å.", "Formation energy: −0.588 eV per atom, from α-Ga (space group Cmce) and trigonal Se (space group P3_121).", "Magnetism: no moments survive from a start with parallel spins.", "Band gap (PBE): 1.05 eV, direct, at Γ."]}, "run_times": {"this_calculation": ["PBE single point, 2 runs (10 atoms): 22 s (36 k-points, spin-polarised) and 35 s (160 k-points) on 4 vCPUs (Intel Xeon).", "PBE relaxation (10 atoms, 36 k-points, 6 steps): 17 s on 4 vCPUs (AMD EPYC).", "PBE single point with band energies, 2 runs (10 atoms, 36 k-points): 9 s (bands at 5 k-points) and 34 s (bands at 68 k-points) on 4 vCPUs.", "Together these used 7.8 vCPU-minutes."]}}